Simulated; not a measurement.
{"formula": "SrCl2", "space_group": "Fm-3m", "property": "relaxed structure and ground state", "method": {"name": "PBE", "program": "dft", "in_general": "The crystal is relaxed with density functional theory in a plane-wave PAW code, using PBE, a GGA functional, with spin. DFT starts from a learned potential's guess (PET-MAD or PET-OMat) where that lies near the starting structure, and from the starting structure too where the guess goes far. A few collinear magnetic orders are tried wherever a moment survives, and the relaxation keeps the starting symmetry unless such an order lowers it. All this is at 0 K, for perfectly ordered crystals, without zero-point energy, spin–orbit coupling, a Hubbard U or long-range dispersion forces."}, "values": {"volume_Å3_per_atom": 29.09, "density_g_per_cm3": 3.02, "formation_energy_eV_per_atom": -2.541, "band_gap_eV": 5.24, "least_direct_gap_eV": 5.52, "magnetic_order": "none"}, "structure": {"cell": {"a": 7.041}, "sites": [["Sr", "4a", 0, 0, 0], ["Cl", "8c", 0.25, 0.25, 0.25]], "relaxed_in": "PBE", "starting_structure": "a measured one from the Crystallography Open Database", "before_relaxation": {"space_group": "Fm-3m", "cell": {"a": 6.971}, "sites": [["Sr", "4a", 0, 0, 0], ["Cl", "8c", 0.25, 0.25, 0.25]]}}, "measured": ["Measured at an unlisted temperature: a = 6.971 Å (Brauer and Müller, Zeitschrift für anorganische und allgemeine Chemie 295, 218, 1958; COD 1541509). The relaxed volume is 3.0% larger."], "notes_on_the_results": {"notes": ["Relaxed SrCl₂: space group Fm-3m, 3 atoms in the primitive cell, 29.09 Å³ per atom, 3.02 g/cm³", "Neighbours: Sr has 8 Cl at 3.05 Å [SrCl₈ cube]. Cl has 4 Sr at 3.05 Å.", "Formation energy: −2.541 eV per atom, from fcc Sr (space group Fm-3m) and Cl₂ molecules.", "Magnetism: no moments survive from a start with parallel spins.", "Band gap (PBE): 5.24 eV, indirect, from X to Γ. The least direct gap is 5.52 eV, at X."]}, "run_times": {"this_calculation": ["PBE single point, 2 runs (3 atoms): 1 s (5×5×5 k-mesh, spin-polarised) and 1 s (432 k-points) on 4 vCPUs (Intel Xeon).", "PBE relaxation (3 atoms, 5×5×5 k-mesh, 4 steps): 1 s on 4 vCPUs (Intel Xeon).", "PBE single point with band energies, 2 runs (3 atoms, 5×5×5 k-mesh): 1 s (bands at 47 k-points) and 1 s (bands at 18 k-points) on 4 vCPUs (Intel Xeon).", "Together these used 20 vCPU-seconds."]}}